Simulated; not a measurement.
{"formula": "InNbTe2", "space_group": "P-6m2", "property": "plasma frequency and Fermi velocity", "method": {"name": "r²SCAN+rVV10", "program": "The DFT code and BoltzTraP2 26.3.1", "known_error": "In our tests on 28 metals, its plasma frequencies missed the measured ones by 13% in the median and were mostly too high, most of all in the magnets Fe and FeSn, at 1.7 and 2.6 times the measured."}, "notes": ["BoltzTraP2 interpolated the bands from 325 irreducible k-points. The sums over the Fermi surface are at 300 K, without spin–orbit coupling. The plasma frequency is Drude's, unscreened. All electrons are taken to have one mean free path λ, which isn't calculated. Correlations that make electrons heavier are left out."], "structure": {"cell": {"a": 3.628, "c": 10.003}, "sites": [["In", "1a", 0, 0, 0], ["Nb", "1d", "1/3", "2/3", 0.5], ["Te", "2g", 0, 0, 0.3178]], "relaxed_in": "r²SCAN+rVV10", "starting_structure": "a calculated one from the Alexandria database"}, "values": {"plasma_frequency_eV": 2.77, "rms_fermi_velocity_1e5_m_per_s": 4.22, "resistivity_times_mean_free_path_1e-16_ohm_m2": 29.3, "lowest_plasma_frequency_eV": 2.35, "highest_plasma_frequency_eV": 2.96, "resistivity_times_mean_free_path_along_best_axis_1e-16_ohm_m2": 26.5, "resistivity_times_mean_free_path_along_worst_axis_1e-16_ohm_m2": 37.1}, "ground_state": {"method": "r²SCAN+rVV10", "program": "dft", "energy_above_hull_meV_per_atom": 105, "magnetic_order": "none"}, "notes_on_the_results": {"notes": ["The plasma frequency is 2.96 eV in the ab plane and 2.35 along c, with a root mean square of 2.77. On their own k-mesh, these sums have 0.47 states per eV and atom at the Fermi level.", "The resistivity times λ is 26.5 × 10⁻¹⁶ Ω m² in the ab plane and 37.1 along c, with a harmonic mean of 29.3."]}, "run_times": {"this_property": ["r²SCAN+rVV10 single point with band energies, 2 runs (4 atoms, 484 k-points): 13 s (bands at 63 k-points) and 13 s (bands at 148 k-points) on 4 vCPUs (AMD EPYC).", "r²SCAN+rVV10 single point with band energies, 3 runs (4 atoms, 484 k-points): from 8 s (bands at 325 k-points) to 9 s (bands at 320 k-points) on 16 vCPUs (AMD EPYC), summing to 26 s.", "BoltzTraP2, band interpolation and Boltzmann transport, 3 runs (4 atoms): from 5 s (2 bands, 63 irreducible k-points) to 7 s (4 bands, 148 irreducible k-points) on 4 vCPUs (AMD EPYC), summing to 17 s.", "Together these used 9.8 vCPU-minutes."]}}